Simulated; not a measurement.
{"material": "Ru(0001) on MoC(10−11) (tungsten carbide structure)", "family": "metal films on conducting carbides and nitrides", "design": {"metal": "Ru(0001)", "substrate": "MoC(10-11)"}, "interface": "Ru(0001) on MoC(10−11) (tungsten carbide structure)", "metal_structure": "hcp", "model": "A clean film on a clean face, at 0 K. It is strained to a common cell with at least six of its atoms to a layer, and never to a smaller one or a multiple of that, even where the two lattices match, so it usually meets the face at many different sites. The work of adhesion is the work to part them, or twice the metal's surface energy if that is less. The contact angle follows from it by the Young–Dupré equation.", "method": "r²SCAN+rVV10 with PAW at 450 eV, in the DFT code. The learned potential PET-MAD searched for the face's reconstruction and the film's placing, and DFT relaxed the lowest that it found, with the ceramic's lower half held and the film's outer layers rigid. There is no dipole correction. Each material's crystal and surface energy, and an insulator's band edges, were calculated once beforehand, and aren't among this design's timed runs.", "check_against_measurements": {"summary": "The work of adhesion was compared with published wetting, mostly read at second hand (Samsonov 1980, Xiao 1996, Nicholas 1998, Frage 2002, and others). Nearly all is of liquid drops, whose works were divided by 0.78, the median ratio of the liquids' measured tensions to the calculated surface energies. Only six pairs on these crystals were scored, too few for a verdict. Changes between Ag, Cu, Co and Ni on TiN were 0.89 J/m² off, against 1.68 for predicting none. The one change of substrate was 2.7 J/m² off, against a single doubtful angle for Co on ZrN, so the least change is supported only for a change of metal. On TiN and TiC, Ag, Cu, Co and Sn came out 0.5 to 1.2 J/m² too high. Pairs that reacted in the laboratory or were disputed were left out, though some are allowed here, such as Co on TiC. The angle was not scored, and the height is unchecked. Those six are all on the rock salt structure. Two that were found later, Cu on Mo₂C and Ag on Ti₂SnC, were missed by 0.1 and 0.2 J/m². The second was calculated to wet fully, so its value is just twice silver's surface energy. The other structures are unchecked, as are films of Sb, Bi and compounds.", "properties": {"work of adhesion": {"bar": "missed, with an error in a change of 1.30 J/m² where at most 0.45 was allowed, on 4 independent changes where 8 were needed", "least_change_taken_as_resolved": "1.5 J/m²"}}}, "work_of_adhesion_J_per_m2": 4.61, "work_to_part_J_per_m2": 4.61, "work_to_part_before_sides_relax_J_per_m2": 5.36, "work_to_part_by_PET_MAD_J_per_m2": 3.74, "given_back_as_sides_relax_J_per_m2": {"film": 0.63, "ceramic": 0.12}, "contact_angle_degrees": 65, "metal_surface_energy_J_per_m2": 3.24, "ceramic_surface_energy_mean_of_both_faces_J_per_m2": 3.87, "first_layer_above_highest_ceramic_atom_angstrom": 2.08, "first_layer_to_nearest_ceramic_atom": {"Ru–C": {"least_angstrom": 2.19, "mean_angstrom": 2.67, "film_atoms": 14, "film_atoms_near_the_least": 6, "near_means_within_angstrom": 0.35}, "Ru–Mo": {"least_angstrom": 2.4, "mean_angstrom": 2.57, "film_atoms": 14, "film_atoms_near_the_least": 12, "near_means_within_angstrom": 0.35}}, "in_the_top_angstrom_of_a_cell_of_the_bare_face": "1 Mo and 1 C", "area_angstrom2": 87.8, "film_principal_strains": [0.0207, -0.0238], "angle_as_laid_between_film_shortest_in_plane_bond_and_face_shortest_repeat_degrees": 23.4, "k_mesh": [3, 3, 1], "crystals": ["MoC is indexed in P-6m2, with a = 2.906 Å, c = 2.815 Å, as DFT relaxed it. It started from the Materials Project's entry mp-2305, which PET-MAD relaxed first."], "structure_relaxed_by_PET_MAD": {"cell_angstrom": [[-4.961, -8.136, 0.0], [9.135, -2.712, 0.0], [0.0, 0.0, 27.305]], "elements": ["C", "C", "C", "C", "C", "C", "C", "C", "Mo", "Mo", "Mo", "Mo", "Mo", "Mo", "Mo", "Mo", "C", "C", "C", "C", "C", "C", "C", "C", "Mo", "Mo", "Mo", "Mo", "Mo", "Mo", "Mo", "Mo", "C", "C", "C", "C", "C", "C", "C", "C", "Mo", "Mo", "Mo", "Mo", "Mo", "Mo", "Mo", "Mo", "C", "C", "C", "C", "C", "C", "C", "C", "Mo", "Mo", "Mo", "Mo", "Mo", "Mo", "Mo", "Mo", "C", "C", "C", "C", "C", "C", "C", "C", "Mo", "Mo", "Mo", "Mo", "Mo", "Mo", "Mo", "Mo", "Ru", "Ru", "Ru", "Ru", "Ru", "Ru", "Ru", "Ru", "Ru", "Ru", "Ru", "Ru", "Ru", "Ru", "Ru", "Ru", "Ru", "Ru", "Ru", "Ru", "Ru", "Ru", "Ru", "Ru", "Ru", "Ru", "Ru", "Ru", "Ru", "Ru", "Ru", "Ru", "Ru", "Ru", "Ru", "Ru", "Ru", "Ru", "Ru", "Ru", "Ru", "Ru", "Ru", "Ru", "Ru", "Ru", "Ru", "Ru", "Ru", "Ru", "Ru", "Ru", "Ru", "Ru", "Ru", "Ru"], "positions_angstrom": [[0.089, -7.75, 5.5], [-3.956, -7.75, 5.5], [3.091, -5.038, 5.5], [-0.954, -5.038, 5.5], [4.135, -7.75, 5.5], [2.048, -2.326, 5.5], [7.137, -5.038, 5.5], [6.094, -2.326, 5.5], [2.257, -6.916, 5.746], [-1.789, -6.916, 5.746], [5.259, -4.204, 5.746], [1.213, -4.204, 5.746], [6.303, -6.916, 5.746], [4.216, -1.492, 5.746], [0.17, -1.492, 5.746], [3.301, -9.628, 5.746], [1.264, -5.742, 7.317], [-2.782, -5.742, 7.317], [4.266, -3.03, 7.317], [0.22, -3.03, 7.317], [5.309, -5.742, 7.317], [-1.738, -8.454, 7.317], [8.312, -3.03, 7.317], [2.307, -8.454, 7.317], [0.263, -7.683, 7.6], [-3.783, -7.683, 7.6], [3.265, -4.971, 7.6], [-0.781, -4.971, 7.6], [4.309, -7.683, 7.6], [2.222, -2.259, 7.6], [7.311, -4.971, 7.6], [6.267, -2.259, 7.6], [-0.722, -6.505, 9.179], [4.368, -9.217, 9.179], [2.28, -3.793, 9.179], [-1.765, -3.793, 9.179], [3.324, -6.505, 9.179], [1.237, -1.081, 9.179], [6.326, -3.793, 9.179], [0.322, -9.217, 9.179], [1.305, -5.723, 9.498], [-2.722, -5.724, 9.503], [4.311, -3.008, 9.484], [0.271, -3.012, 9.499], [5.367, -5.721, 9.49], [-1.692, -8.428, 9.499], [8.369, -3.011, 9.494], [2.359, -8.43, 9.487], [1.387, -7.244, 11.055], [-2.647, -7.25, 11.079], [4.393, -4.525, 11.019], [0.341, -4.55, 11.073], [5.447, -7.251, 11.046], [3.333, -1.83, 11.042], [-0.689, -1.835, 11.062], [2.432, -9.951, 11.032], [-0.64, -6.481, 11.438], [4.453, -9.173, 11.376], [2.358, -3.764, 11.384], [-1.672, -3.754, 11.405], [3.419, -6.472, 11.354], [1.312, -1.053, 11.406], [6.416, -3.748, 11.358], [0.406, -9.179, 11.354], [-0.563, -8.079, 13.037], [-4.646, -7.971, 12.984], [2.495, -5.334, 13.007], [-1.61, -5.256, 13.038], [3.5, -7.984, 12.917], [1.373, -2.594, 12.97], [6.463, -5.255, 12.972], [5.454, -2.55, 12.908], [1.512, -7.24, 13.227], [-2.636, -7.225, 13.276], [4.479, -4.489, 13.173], [0.434, -4.553, 13.251], [5.479, -7.167, 13.242], [3.43, -1.849, 13.199], [-0.688, -1.734, 13.271], [2.483, -9.906, 13.208], [9.217, -11.646, 15.04], [8.321, -14.209, 15.455], [7.563, -16.749, 15.12], [7.302, -9.822, 15.587], [6.404, -12.294, 15.421], [5.756, -14.782, 15.484], [9.853, -9.155, 15.5], [4.467, -10.444, 15.154], [3.856, -13.012, 15.612], [2.918, -15.458, 15.242], [11.83, -11.154, 15.398], [1.925, -11.053, 15.446], [1.141, -13.463, 15.197], [5.356, -8.049, 15.518], [8.791, -10.298, 17.548], [7.941, -12.727, 17.533], [7.236, -15.334, 17.495], [6.85, -8.301, 17.572], [6.027, -10.824, 17.555], [5.347, -13.352, 17.602], [4.5, -15.824, 17.536], [4.118, -8.918, 17.559], [3.407, -11.405, 17.521], [2.562, -13.955, 17.538], [11.387, -9.657, 17.536], [10.628, -12.194, 17.462], [9.833, -14.723, 17.536], [-0.037, -14.519, 17.455], [9.122, -11.748, 19.677], [8.358, -14.267, 19.677], [7.593, -16.785, 19.677], [7.221, -9.811, 19.677], [6.456, -12.33, 19.677], [5.691, -14.848, 19.677], [9.887, -9.23, 19.677], [4.555, -10.392, 19.677], [3.79, -12.911, 19.677], [3.025, -15.429, 19.677], [11.788, -11.167, 19.677], [1.889, -10.974, 19.677], [1.124, -13.492, 19.677], [5.32, -7.874, 19.677], [8.743, -10.263, 21.805], [7.979, -12.782, 21.805], [7.214, -15.3, 21.805], [6.842, -8.326, 21.805], [6.077, -10.844, 21.805], [5.312, -13.363, 21.805], [4.548, -15.881, 21.805], [4.176, -8.907, 21.805], [3.411, -11.426, 21.805], [2.646, -13.944, 21.805], [11.41, -9.682, 21.805], [10.645, -12.2, 21.805], [9.88, -14.719, 21.805], [-0.02, -14.525, 21.805]]}, "structure_relaxed_by_DFT": {"cell_angstrom": [[-4.961, -8.136, 0.0], [9.135, -2.712, 0.0], [0.0, 0.0, 27.305]], "elements": ["C", "C", "C", "C", "C", "C", "C", "C", "Mo", "Mo", "Mo", "Mo", "Mo", "Mo", "Mo", "Mo", "C", "C", "C", "C", "C", "C", "C", "C", "Mo", "Mo", "Mo", "Mo", "Mo", "Mo", "Mo", "Mo", "C", "C", "C", "C", "C", "C", "C", "C", "Mo", "Mo", "Mo", "Mo", "Mo", "Mo", "Mo", "Mo", "C", "C", "C", "C", "C", "C", "C", "C", "Mo", "Mo", "Mo", "Mo", "Mo", "Mo", "Mo", "Mo", "C", "C", "C", "C", "C", "C", "C", "C", "Mo", "Mo", "Mo", "Mo", "Mo", "Mo", "Mo", "Mo", "Ru", "Ru", "Ru", "Ru", "Ru", "Ru", "Ru", "Ru", "Ru", "Ru", "Ru", "Ru", "Ru", "Ru", "Ru", "Ru", "Ru", "Ru", "Ru", "Ru", "Ru", "Ru", "Ru", "Ru", "Ru", "Ru", "Ru", "Ru", "Ru", "Ru", "Ru", "Ru", "Ru", "Ru", "Ru", "Ru", "Ru", "Ru", "Ru", "Ru", "Ru", "Ru", "Ru", "Ru", "Ru", "Ru", "Ru", "Ru", "Ru", "Ru", "Ru", "Ru", "Ru", "Ru", "Ru", "Ru"], "positions_angstrom": [[0.089, -7.75, 5.5], [-3.956, -7.75, 5.5], [3.091, -5.038, 5.5], [-0.954, -5.038, 5.5], [4.135, -7.75, 5.5], [2.048, -2.326, 5.5], [7.137, -5.038, 5.5], [6.094, -2.326, 5.5], [2.257, -6.916, 5.746], [-1.789, -6.916, 5.746], [5.259, -4.204, 5.746], [1.213, -4.204, 5.746], [6.303, -6.916, 5.746], [4.216, -1.492, 5.746], [0.17, -1.492, 5.746], [3.301, -9.628, 5.746], [1.264, -5.742, 7.317], [-2.782, -5.742, 7.317], [4.266, -3.03, 7.317], [0.22, -3.03, 7.317], [5.309, -5.742, 7.317], [-1.738, -8.454, 7.317], [8.312, -3.03, 7.317], [2.307, -8.454, 7.317], [0.263, -7.683, 7.6], [-3.783, -7.683, 7.6], [3.265, -4.971, 7.6], [-0.781, -4.971, 7.6], [4.309, -7.683, 7.6], [2.222, -2.259, 7.6], [7.311, -4.971, 7.6], [6.267, -2.259, 7.6], [-0.722, -6.505, 9.179], [4.368, -9.217, 9.179], [2.28, -3.793, 9.179], [-1.765, -3.793, 9.179], [3.324, -6.505, 9.179], [1.237, -1.081, 9.179], [6.326, -3.793, 9.179], [0.322, -9.217, 9.179], [1.309, -5.722, 9.494], [-2.728, -5.726, 9.494], [4.31, -3.009, 9.481], [0.27, -3.013, 9.491], [5.362, -5.723, 9.486], [-1.694, -8.43, 9.493], [8.365, -3.01, 9.487], [2.357, -8.43, 9.486], [1.367, -7.25, 11.048], [-2.684, -7.264, 11.069], [4.371, -4.537, 11.024], [0.323, -4.559, 11.068], [5.423, -7.257, 11.048], [3.308, -1.837, 11.043], [-0.719, -1.844, 11.042], [2.409, -9.96, 11.033], [-0.665, -6.483, 11.411], [4.43, -9.18, 11.376], [2.346, -3.777, 11.38], [-1.692, -3.764, 11.384], [3.399, -6.48, 11.369], [1.288, -1.059, 11.394], [6.39, -3.754, 11.35], [0.381, -9.185, 11.354], [-0.628, -8.08, 13.029], [-4.677, -7.992, 12.975], [2.464, -5.341, 13.026], [-1.645, -5.272, 13.014], [3.443, -8.015, 13.006], [1.314, -2.616, 12.99], [6.424, -5.278, 12.966], [5.422, -2.554, 12.952], [1.455, -7.239, 13.192], [-2.677, -7.23, 13.241], [4.467, -4.497, 13.16], [0.4, -4.552, 13.225], [5.473, -7.192, 13.215], [3.388, -1.856, 13.176], [-0.738, -1.742, 13.225], [2.454, -9.931, 13.183], [9.198, -11.675, 14.942], [8.311, -14.23, 15.435], [7.486, -16.716, 15.061], [7.275, -9.836, 15.543], [6.405, -12.308, 15.393], [5.746, -14.779, 15.408], [9.839, -9.184, 15.481], [4.45, -10.458, 15.154], [3.827, -13.022, 15.548], [2.875, -15.501, 15.175], [11.879, -11.135, 15.279], [1.888, -11.036, 15.423], [1.159, -13.478, 15.19], [5.332, -8.039, 15.498], [8.775, -10.3, 17.532], [7.938, -12.754, 17.526], [7.211, -15.335, 17.475], [6.803, -8.323, 17.542], [6.039, -10.853, 17.529], [5.301, -13.363, 17.568], [4.507, -15.864, 17.524], [4.099, -8.931, 17.52], [3.37, -11.435, 17.496], [2.574, -13.979, 17.509], [11.383, -9.685, 17.503], [10.606, -12.204, 17.457], [9.828, -14.734, 17.508], [-0.063, -14.536, 17.471], [9.102, -11.768, 19.617], [8.337, -14.286, 19.617], [7.572, -16.805, 19.617], [7.2, -9.831, 19.617], [6.436, -12.349, 19.617], [5.671, -14.868, 19.617], [9.866, -9.25, 19.617], [4.534, -10.412, 19.617], [3.769, -12.93, 19.617], [3.004, -15.449, 19.617], [11.768, -11.187, 19.617], [1.868, -10.993, 19.617], [1.103, -13.512, 19.617], [5.299, -7.894, 19.617], [8.723, -10.283, 21.745], [7.958, -12.801, 21.745], [7.193, -15.32, 21.745], [6.821, -8.346, 21.745], [6.057, -10.864, 21.745], [5.292, -13.382, 21.745], [4.527, -15.901, 21.745], [4.155, -8.927, 21.745], [3.39, -11.445, 21.745], [2.626, -13.964, 21.745], [11.389, -9.702, 21.745], [10.624, -12.22, 21.745], [9.859, -14.739, 21.745], [-0.04, -14.545, 21.745]]}, "run_times": ["search of a film's placings with PET-MAD (136 atoms): 146 s on 16 vCPUs (AMD EPYC).", "r²SCAN+rVV10 relaxation of a slab, 5 runs (56 to 136 atoms): 107 to 1,036 s each on 16 vCPUs (AMD EPYC, Intel Xeon)."]}